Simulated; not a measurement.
{"formula": "AgTiMoO6", "space_group": "P1", "property": "magnetic ground state among collinear orders", "method": {"name": "r²SCAN", "program": "our DFT code", "known_error": "On insulators without a U in our tests, it told rightly whether a magnet has a net moment or is an antiferromagnet in 124 of 135, missed measured ordered moments by 0.4 μB on average, and gave an order to 9 of 22 that really have none. Its competing phases and elements may have used any of our builds. Put on one zero, their energies agreed within 0.13 meV per atom in nine of ten, but about one magnetic run in fifty ended in another state."}, "notes": ["The moments are spins alone, and a site's is that within a sphere whose radius is about 0.4 of its atom's shortest bond.", "A label such as O2 counts that element's sites, in the structure's order."], "caution": "Some of these results are doubtful; see the notes after them.", "values": {"magnetic_order": "antiferromagnetic", "kind_of_order_is_decided_in_this_method": true, "net_moment_μB_per_formula_unit": 0.0, "site_moments_μB": {"Ag": [0.4, -0.4], "O2": [0.04, -0.04], "O3": [0.05, -0.05], "O4": [0.08, -0.08], "O5": [0.09, -0.09]}, "list_of_orders": [{"order": "the ground state's order (spins opposed in none of the Ag–Ag pairs at 4.77 Å, all at 5.07 Å and all at 5.10 Å)", "energy_meV_per_magnetic_atom": -43}, {"order": "spins opposed in all of the Ag–Ag pairs at 4.77 Å, none at 5.07 Å and none at 5.10 Å", "energy_meV_per_magnetic_atom": -39}, {"order": "spins opposed in all of the Ag–Ag pairs at 4.77 Å, none at 5.07 Å and all at 5.10 Å", "energy_meV_per_magnetic_atom": -26}, {"order": "spins opposed in none of the Ag–Ag pairs at 4.77 Å, all at 5.07 Å and none at 5.10 Å", "energy_meV_per_magnetic_atom": -22}, {"order": "parallel spins", "energy_meV_per_magnetic_atom": 0}]}, "structure": {"cell": {"a": 4.776, "b": 5.063, "c": 5.097, "alpha": 117.47, "beta": 93.74, "gamma": 93.27}, "sites": [["Ag", "1a", 0, 0, 0], ["Ti", "1a", 0.5609, 0.6694, 0.3376], ["Mo", "1a", 0.4619, 0.331, 0.6593], ["O", "1a", 0.2795, 0.5983, 0.6009], ["O", "1a", 0.283, 0.9848, 0.3486], ["O", "1a", 0.2957, 0.3365, 0.9819], ["O", "1a", 0.7276, 0.6511, 0.0103], ["O", "1a", 0.7292, 0.0171, 0.6588], ["O", "1a", 0.7302, 0.3943, 0.4165]], "relaxed_in": "r²SCAN", "starting_structure": "a calculated one from the Alexandria database"}, "ground_state": {"method": "r²SCAN", "program": "our DFT code", "energy_above_hull_meV_per_atom": 82}, "repeats": [{"of": "relaxation and ground state", "report": ["VASP relaxed AgTiMoO₆ again in r²SCAN, from our DFT code's structure but with its own starting spins, with VASP's own PAW files and energies of the elements. Our DFT code's values are in brackets.", "It has space group P1, with a = 4.778 Å (4.776 Å), b = 5.061 Å (5.063 Å), c = 5.098 Å (5.097 Å), α = 117.44° (117.47°), β = 93.79° (93.74°), γ = 93.27° (93.27°), and no atom shifted by more than 0.003 Å within the cell.", "Formation energy: −2.020 eV per atom (−2.006).", "Volume: 12.07 Å³ per atom (12.07).", "Gap: 0.54 eV (0.53).", "Net moment: 0.00 μB per formula unit (0.00).", "Largest site moment: 0.41 μB (0.40).", "Magnetism: antiferromagnetic, with no net moment. Spins are parallel out to 4.78 Å, and opposed in all of the Ag–Ag pairs at 5.06 Å and in all at 5.10 Å. The spins form alternating (0 1 −1) layers, 4.3 Å apart. The moments within atomic spheres, whose radii are about 0.4 of each atom's shortest bond and so grow with it, are Ag ±0.41, O2 ±0.04, O3 ±0.05, O4 ±0.08, O5 ±0.09 μB.", "This is the lowest state found from 13 collinear starts. On the structure relaxed from parallel spins, rougher runs with fewer k-points give the states these energies in meV per Ag, by the share of Ag–Ag pairs that are opposed: this order (none at 4.77 Å, all at 5.07 Å and all at 5.10 Å), −45; all at 4.77 Å, none at 5.07 Å and none at 5.10 Å, −44; all at 4.77 Å, none at 5.07 Å and all at 5.10 Å, −26; none at 4.77 Å, all at 5.07 Å and none at 5.10 Å, −24; parallel, 0. With each relaxed and with the full k-points, this state lies 44 meV per Ag below parallel spins. The list leaves out further states, from −18.8 up. In the list, the state at 0 is a metal."], "run_times": {"this_calculation": ["VASP, r²SCAN single point, 2 runs (9 atoms, light settings): 3.4 min (60 k-points, spin-polarised) and 3.7 min (210 k-points) on 4 vCPUs (AMD EPYC).", "VASP, r²SCAN single point, 16 runs (spin-polarised): from 3.0 min (9 atoms, 210 k-points, light settings) to 13 min (9 atoms, 480 k-points) on 16 vCPUs, summing to 2.0 h.", "VASP, r²SCAN single point (18 atoms, 240 k-points, spin-polarised): 17 min on 32 vCPUs (AMD EPYC).", "The learned potential PET-OMat, finite-difference Hessian to precondition DFT's relaxation, 2 runs: 10 s (18 atoms) and 14 s (9 atoms) on 4 vCPUs (AMD EPYC).", "VASP, r²SCAN relaxation (9 atoms, 210 k-points, spin-polarised, 2 steps): 7.1 min on 16 vCPUs (AMD EPYC).", "VASP, r²SCAN relaxation (18 atoms, 240 k-points, spin-polarised, 2 steps): 34 min on 32 vCPUs (AMD EPYC).", "VASP, r²SCAN single point with band energies (18 atoms, 240 k-points, bands at 393 k-points, spin-polarised): 57 min on 32 vCPUs (AMD EPYC).", "Together these used 91 vCPU-hours."]}}], "notes_on_the_results": {"notes": ["By their coarse meshes of k-points, the list's energies can be several meV off.", "Spins are parallel out to 4.78 Å, and opposed in all of the Ag–Ag pairs at 5.06 Å and in all at 5.10 Å. The spins form alternating (0 1 −1) layers, 4.3 Å apart.", "This is the lowest state found from 13 collinear starts. The list's distances and energies, per Ag, are from rougher runs with fewer k-points, on the structure relaxed from parallel spins. With the two compared states relaxed and with the full k-points, this state lies 44 meV per Ag below parallel spins. The list leaves out further states, from −14.5 up. In the list, the state at 0 is a metal.", "Without a U, the gap in r²SCAN of a compound with moments on an open d shell can be several times too narrow."]}}